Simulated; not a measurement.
{"formula": "Na2Si2O5", "space_group": "Pbcn", "property": "orbital make-up of the electronic states", "method": {"name": "r²SCAN, with Löwdin's projections of the states", "program": "our DFT code", "known_error": "In our tests on 61 crystals, our DFT code and VASP agreed within 0.05 eV on a centre and 1 point on a share nine times in ten, but another choice of orbitals often changes a share by 10 to 60% of itself, and typically moves a centre by 0.1 eV, or by 0.3 for an early metal's d and 0.7 for a metal's p."}, "notes": ["Our DFT code projects the states on free atoms' orbitals, made orthogonal by Löwdin's method, and our own script averages over energy, so counts and shares are approximate.", "A shell's centre is the mean energy of the middle 80% of its filled states, over all its element's atoms, and its marks are the means around their 10% and 90% points. Its count includes its share of the bonds, so a formally empty shell has one too.", "What a shell has below the lowest energy that is counted, as in the 2s bands of N, O and F, is left out, so its count can be short.", "Energies are from the valence-band top, and states are counted down to −12 eV. A shell may have gaps between its marks, so its centre is a mean and needn't be a level. Weight in a distant band can pull a mark far out, and the centre too.", "The shares of the highest filled and the lowest empty state are means over any states that are degenerate with them. Those within 0.3 eV can differ, since a flatter band nearby can outweigh that state.", "The remaining notes are on the crystal's structure and ground state.", "The gap in r²SCAN is typically 20 to 30% too narrow, by our tests."], "caution": "Some of these results are doubtful; see the notes after them.", "structure": {"cell": {"a": 6.4, "b": 4.878, "c": 15.451}, "sites": [["Na", "8d", 0.0984, 0.2371, 0.0595], ["Si", "8d", 0.1045, 0.2986, 0.8434], ["O", "4c", 0, 0.7608, 0.25], ["O", "8d", 0.0479, 0.2395, 0.5778], ["O", "8d", 0.1767, 0.3774, 0.3481]], "relaxed_in": "r²SCAN", "starting_structure": "a calculated one from the Materials Project"}, "values": {"filled_shells": {"Si 3p": {"electrons_per_atom": 0.9, "centre_eV": -4.39, "lower_mark_eV": -7.1, "upper_mark_eV": -1.4}, "O 2p": {"electrons_per_atom": 5.2, "centre_eV": -2.38, "lower_mark_eV": -6.4, "upper_mark_eV": -0.3}}, "shares_within_0.3_eV_of_the_valence_band_top_percent": {"O 2p": 97, "Si 3p": 1, "the rest": 2}, "shares_within_0.3_eV_of_the_conduction_band_bottom_percent": {"O 2p": 2, "Si 3p": 2, "the rest": 96}, "shares_of_the_highest_filled_state_percent": {"O 2p": 97, "Si 3p": 1, "the rest": 2}, "shares_of_the_lowest_empty_state_percent": {"Si 3p": 1, "the rest": 98}}, "ground_state": {"method": "r²SCAN", "program": "our DFT code", "energy_above_hull_meV_per_atom": 0, "magnetic_order": "none"}, "notes_on_the_results": {"notes": ["The rest of the states lies in shells that aren't named, such as most elements' outer s, or in no orbital, as between the atoms. At the conduction-band bottom it is so large that the named shells are a poor description. Most metals' empty p shells aren't projected on, so their neighbours' counts and shares take in part of that weight."]}, "run_times": {"this_property": ["Our DFT code, r²SCAN single point with density of states (36 atoms, 60 k-points, 432-point k-mesh for the density of states): 60 s on 16 vCPUs (AMD EPYC)."]}}